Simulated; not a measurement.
{"formula": "Ti2CrNiRh2Al2", "space_group": "P-4m2", "property": "relaxed structure and formation energy", "method": {"name": "r²SCAN", "program": "dft", "known_error": "On magnetic metals in our tests, it missed measured formation enthalpies by 0.08 eV per atom and volumes by 2% on average. Its competing phases and elements may have used any of our builds. Put on one zero, their energies agreed within 0.13 meV per atom in nine of ten, but about one magnetic run in fifty ended in another state."}, "notes": ["A learned potential took the relaxation's first steps, and DFT finished it. No distortion of lower symmetry was looked for, except any that an order of spins or orbitals brings, so the crystal may be unstable against one.", "The hull is built from a list of measured and predicted phases of these elements, in the same method. Most of those were relaxed by a learned potential and then loosely by DFT, which in a few left the potential's cell as it was.", "In our tests the cohesive energies of 22 transition metals missed by 0.4 eV per atom on average, and a compound carries its elements' errors in proportion.", "The states at the Fermi level are averaged over about 0.1 eV.", "A label such as Rh1 counts that element's sites, in the structure's order.", "Our list of phases has no other structure of this formula, so none was compared.", "r²SCAN puts the magnetic metals Cr, Fe and Co too low in energy beside many of their compounds, so one that has been made can seem unstable, most of all where that element is among its competing phases. In our tests, the formation energies of CoSb, Co₂P, Zr₂Co, HfCo₂, FeGe, FeSi and Cr₃Si lay about 0.1 to 0.2 eV per atom above measured ones, but those of Pt's alloys with Cr or Fe (CrPt₃, FePt, FePt₃ and Fe₃Pt) lay about as far below.", "r²SCAN can give a metal moments that are too large, or that the real one lacks, and can choose the wrong order."], "values": {"formation_energy_eV_per_atom": -0.739, "energy_above_hull_meV_per_atom": 26, "cohesive_energy_eV_per_atom": 5.19, "band_gap_eV": 0.0, "states_at_fermi_level_per_eV_per_atom": 0.5, "unenhanced_sommerfeld_coefficient_mJ_per_K2_per_mol_of_atoms": 1.19, "density_g_per_cm3": 7.09, "volume_Å3_per_atom": 13.65, "magnetic_order": "ferrimagnetic", "kind_of_order_is_decided_in_this_method": true, "net_moment_μB_per_formula_unit": 1.12, "dimensions_of_bonding": 3, "is_polar": false, "nearest_neighbours_Å": {"Ni–Al": 2.58, "Rh–Al": 2.58, "Ti–Ni": 2.6, "Ti–Rh": 2.6, "Ti–Cr": 2.61}, "neighbours": {"Ti": "2 Ni at 2.60 Å, 4 Rh (2 at 2.60 and 2 at 2.61 Å), 2 Cr at 2.61 Å and 6 Al (1 at 2.97, 4 at 3.01 and 1 at 3.07 Å)", "Cr": "4 Ti at 2.61 Å, 4 Al at 2.63 Å and 6 Rh (4 at 3.01 and 2 at 3.02 Å)", "Ni": "4 Al at 2.58 Å, 4 Ti at 2.60 Å and 6 Rh (4 at 3.01 and 2 at 3.02 Å)", "Rh1": "4 Ti at 2.61 Å, 4 Al at 2.63 Å, 4 Cr at 3.01 Å and 2 Ni at 3.02 Å", "Rh2": "4 Al at 2.58 Å, 4 Ti at 2.60 Å, 4 Ni at 3.01 Å and 2 Cr at 3.02 Å", "Al": "2 Ni at 2.58 Å, 4 Rh (2 at 2.58 and 2 at 2.63 Å), 2 Cr at 2.63 Å and 6 Ti (1 at 2.97, 4 at 3.01 and 1 at 3.07 Å)"}, "lowest_mixture_of_other_formulas": [{"formula": "Rh2TiAl", "space_group": "I4/mmm", "share_of_atoms": 0.286, "formation_energy_eV_per_atom": -1.077, "structure_is_from": "OQMD"}, {"formula": "Ti13Rh8Al9", "space_group": "R3m", "share_of_atoms": 0.268, "formation_energy_eV_per_atom": -0.801, "structure_is_by_analogy": true}, {"formula": "Ni2TiAl", "space_group": "Fm-3m", "share_of_atoms": 0.25, "formation_energy_eV_per_atom": -0.636, "structure_is_from": "the Materials Project"}, {"formula": "Cr", "share_of_atoms": 0.125}, {"formula": "RhAl", "space_group": "Pm-3m", "share_of_atoms": 0.071, "formation_energy_eV_per_atom": -1.167, "structure_is_from": "the Materials Project"}], "energy_above_that_mixture_meV_per_atom": 26}, "structure": {"cell": {"a": 4.252, "c": 6.041}, "sites": [["Ti", "2g", 0, 0.5, 0.251], ["Cr", "1a", 0, 0, 0], ["Ni", "1c", 0.5, 0.5, 0.5], ["Rh", "1b", 0.5, 0.5, 0], ["Rh", "1d", 0, 0, 0.5], ["Al", "2g", 0, 0.5, 0.7425]], "relaxed_in": "r²SCAN", "before_relaxation": {"source": "a calculated one from the Open Quantum Materials Database", "space_group": "P-4m2", "cell": {"a": 4.264, "c": 6.029}, "sites": [["Ti", "2g", 0, 0.5, 0.2458], ["Cr", "1a", 0, 0, 0], ["Ni", "1c", 0.5, 0.5, 0.5], ["Rh", "1b", 0.5, 0.5, 0], ["Rh", "1d", 0, 0, 0.5], ["Al", "2g", 0, 0.5, 0.7468]]}}, "notes_on_the_results": {"notes": ["The formation energy is relative to ω-Ti (lower in r²SCAN than its usual form), antiferromagnetic bcc Cr, ferromagnetic fcc Ni, fcc Rh and fcc Al."]}, "run_times": {"relaxation_and_ground_state": ["The learned potential PET-OMat, first guess at the structure, which DFT may not use (8 atoms): 7 s on 4 vCPUs (AMD EPYC).", "r²SCAN single point, 2 runs (8 atoms, spin-polarised): 31 s (96 k-points) and 45 s (392 k-points, light settings) on 4 vCPUs (AMD EPYC).", "r²SCAN relaxation, 4 runs (spin-polarised): from 17 s (8 atoms, 384 k-points, 5 steps) to 78 s (32 atoms, 98 k-points, 5 steps) on 16 vCPUs (AMD EPYC), summing to 2.3 min.", "r²SCAN single point, 9 runs: from 11 s (8 atoms, 392 k-points, light settings) to 40 s (8 atoms, 768 k-points, spin-polarised) on 4 vCPUs (AMD EPYC), summing to 3.8 min.", "r²SCAN single point, 5 runs (spin-polarised): from 15 s (16 atoms, 250 k-points, light settings) to 64 s (32 atoms, 196 k-points) on 16 vCPUs, summing to 2.7 min.", "r²SCAN single point with band energies (8 atoms, 768 k-points, bands at 193 k-points, spin-polarised): 23 s on 16 vCPUs (AMD EPYC).", "Together these used 1.8 vCPU-hours."]}}